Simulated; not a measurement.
{"formula": "CuIn3P2Te2", "space_group": "P-4m2", "property": "point defect", "of": {"defect": "Sn on In's site", "site": ["In", "1d", 0, 0, 0.5]}, "method": {"name": "HSE06 supercell at one k-point, with the atoms held where r²SCAN+rVV10 left them after a search in PBEsol, and corrected for its size", "program": "VASP 6.6.1, with our DFT code for the band gap and the permittivities, and pydefect 0.10.1 for the correction", "known_error": "Twenty donors' levels were 0.13 eV from measured ones on average, but the eight deeper than 0.1 eV were 0.3 off and the worst 1.2."}, "notes": ["Charges from +1 to −1 were calculated, in a supercell of 48 atoms whose images lie 9.5 Å apart. There, at one mean-value k-point, away from Γ, VASP relaxed 13 defect structures with PBEsol, and then, with r²SCAN+rVV10, the best at each charge that the defect held. A relaxation stops, often at its first step in the second functional, once it is predicted to gain under 4 meV more in the first or 8 meV in the second, and that gain is counted. One that runs out of steps may have up to 50 meV left. The size correction (after Kumagai and Oba) uses a static permittivity of 12.0 to 12.2 by axis, from our DFT code's perturbation theory with r²SCAN. That functional gives this crystal a direct gap of only 0.32 eV, so the permittivity is a rough one, from a coarse k-mesh that avoids the points of high symmetry. Of two sites it is on the one that is lowest at a charge of +1, by 0.04 eV in PBEsol. Its other charges were started only there, and on another site its levels may differ.", "Only the nearest neighbours are listed, so longer bonds may be left out.", "A shallow level's depth isn't the hybrid's own, since the model takes its mass and permittivity from the study in r²SCAN.", "The remaining notes are on the crystal's structure and ground state.", "The ground state's two gaps alone don't show whether spin–orbit coupling has inverted the bands.", "r²SCAN+rVV10 puts Cu's and Ag's filled d levels too high, so such a compound's gap is typically 0.6 to 1.1 eV too narrow, and can close.", "With spin–orbit coupling a gap in r²SCAN+rVV10 is usually too narrow, unless the bands are inverted, so it needn't be nearer the real one than the gap without."], "values": {"host_band_gap_eV": 0.8, "stable_charges": [1, 0], "transition_levels": [{"charges": "+1/0", "above_valence_band_eV": 0.8, "below_conduction_band_eV": 0.0, "kind": "shallow donor"}]}, "structure": {"cell": {"a": 4.262, "c": 12.137}, "sites": [["Cu", "1a", 0, 0, 0], ["In", "1d", 0, 0, 0.5], ["In", "2f", 0.5, 0.5, 0.2639], ["P", "2g", 0, 0.5, 0.3817], ["Te", "2g", 0, 0.5, 0.8845]], "relaxed_in": "r²SCAN+rVV10", "starting_structure": "a calculated one, made by putting other elements into a structure from the Materials Project or the Crystallography Open Database and relaxing it with the learned potential PET-OMat"}, "ground_state": {"method": "r²SCAN+rVV10", "program": "our DFT code", "energy_above_hull_meV_per_atom": 12, "magnetic_order": "none"}, "notes_on_the_results": {"notes": ["VASP then ran HSE06 on two of the defect's structures and on the perfect cell, with the atoms held. Those are the states that were stable in r²SCAN or might become so, and the hybrid hasn't tested any other charge. The valence-band top is the perfect cell's highest level, moved by r²SCAN's step from its k-point to the true top, and the gap of 0.8 eV is HSE06's by our DFT code. These values leave out spin–orbit coupling, which narrows the ground state's gap by 0.12 eV.", "As the Fermi level rises through the gap, the defect's charge goes from +1 to 0. (+1/0) is shallow: no deeper state of its electron was found, and a hydrogen-like model with a calculated band mass of 0.084 free-electron masses binds it by under 0.01 eV. No negative state was found to be stable in the gap.", "Counting from the valence-band top, the study from r²SCAN+rVV10's energies, in the same gap, has (+1/0) shallow, under 0.01 eV from the conduction-band bottom by a hydrogen-like model.", "At a charge of +1, it has 4 P at 2.55 Å, where In had 4 P at 2.57 Å."]}, "run_times": {"this_property": ["Our DFT code, r²SCAN single point, 2 runs (8 atoms): 10 s (50 k-points) and 14 s (243 k-points) on 4 vCPUs (AMD EPYC).", "Our DFT code, r²SCAN single point with band energies, 4 runs (8 atoms): from 10 s (147 k-points, bands at 4 k-points) to 25 s (100 k-points, bands at 78 k-points) on 4 vCPUs (AMD EPYC), summing to 58 s.", "Our DFT code, HSE06 single point with band energies (8 atoms, 147 k-points, bands at 3 k-points): 2.2 min on 16 vCPUs (AMD EPYC).", "Our DFT code, HSE06 single point (8 atoms, 147 k-points): 69 s on 16 vCPUs (AMD EPYC).", "Our DFT code, r²SCAN DFPT permittivity and Born charges with their ground state (8 atoms, 36 k-points): 4.1 min on 4 vCPUs (AMD EPYC).", "Our DFT code, r²SCAN DFPT Γ-point phonons with their ground state (8 atoms, 36 k-points): 12 min on 4 vCPUs (AMD EPYC).", "pydefect, finite-size charge corrections, 13 runs: 2 to 3 s each on 4 vCPUs (AMD EPYC), summing to 35 s.", "Its runs, timed or not, include those on the perfect crystal, and the semilocal search for the defect's structures."]}}